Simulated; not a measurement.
{"material": "amorphous SiO₂/largely crystalline HfO₂ with an oxide layer of 75% Sr and 25% Ge", "family": "dipole layers between amorphous silica and largely crystalline hafnia", "design": {"dopant": "Ge", "codopant": "Sr", "share": 75}, "added_cations_1e14_per_cm2": {"Ge": 1.81, "Sr": 5.44}, "method": "Learned potentials made this structure. NEP89 quenched the two films, and PET-MAD relaxed them, and then, with every mass set to 25 u, melted the middle of the stack at 5000 K, held it at 3200 K for 4.5 ps, cooled it to 1400 K in 9 ps and then to 100 K, and relaxed it. r²SCAN at 500 eV (PAW, Γ point, dipole correction) then relaxed it for up to 12 steps, towards 0.12 eV/Å. Atoms tagged 0 stayed where the potentials put them, and those tagged 2 moved as one body. The undoped stacks' and crystalline oxides' values were calculated beforehand in the DFT code, with the same PAW files. A threshold shift is the vacuum step of a blank, which is the same stack with a layer of HfO₂, less this stack's.", "check_against_measurements": "This method missed its check: for six elements, differences between mean shifts were 0.32 V off, where 0.25 was allowed and predicting no change gives 0.44. That supports a large change's direction, and not its size. The other quantities are unchecked. No measured shift was compared for Ge. Measured with Sr alone, in other stacks: the most negative of five caps of unknown dose (Kirsch et al., Applied Physics Letters, 2008), whose shifts were 0.25 to 0.6 V in size (Sivasubramani et al., VLSI Symposium 2007).", "limits": "There is no silicon channel, gate metal or fixed charge, and the layer was put at the interface by hand. The potentials have no explicit long-range electrostatics. PET-MAD's energies favour large dipoles more than r²SCAN's do, so it probably exaggerates differences between layers. The slab's free faces can set its gap. The melt's height is fixed by an assumed volume for each oxide, which the added thickness mostly repeats.", "note": "This is one small glass. Its step scatters from glass to glass by 0.6 to 1.2 V, depending on the layer, so only the mean of many is a prediction. A state's shares are as the DFT code divides it among the atoms, and another division would give other shares.", "zero_of_the_shifts": "The blank only adds HfO₂ to HfO₂, which should shift nothing, yet its vacuum step lies 0.26 ± 0.05 V from that of the stack with no layer, for an unknown cause. So the zero of these shifts is unsure by about that much, and those from the blank were mostly more negative than the measured ones.", "threshold_shift_of_all_cells_V": {"mean": -0.923, "standard_error": 0.083, "cells": 128, "mean_from_the_stack_with_no_layer": -0.659}, "r2SCAN": {"vacuum_step_hafnia_less_silica_eV": 0.91, "slab_gap_eV": 3.091, "highest_filled_state_shares": {"O": 0.96, "Si": 0.0, "Hf": 0.04, "Ge": 0.0, "Sr": 0.0}, "lowest_empty_state_shares": {"O": 0.7, "Si": 0.22, "Hf": 0.01, "Ge": 0.01, "Sr": 0.06}, "threshold_shift_V": -2.279, "largest_force_left_eV_per_angstrom": 0.073, "dopants": {"Ge": {"effective_coordination_number": 3.96, "oxygen_bond_angstrom": 1.763, "share_of_its_oxygens_on_Si": 0.12, "share_of_its_oxygens_on_Hf": 0.88}, "Sr": {"effective_coordination_number": 5.35, "oxygen_bond_angstrom": 2.519, "share_of_its_oxygens_on_Si": 0.48, "share_of_its_oxygens_on_Hf": 0.67}}, "Si_O_Si_bridges": 43, "oxygens_on_one_Si": 10, "O_O_bonds": 0}, "structure_from_the_learned_potentials": {"cell_angstrom": [10.5, 10.5, 29.0], "elements": "O O Si O O O O Si Si O O Si O O O Si O O Si Si Si O O Si O O O Si O O Si Si O O O O O Si Si O O O Si Si O O Si O O Si O O O O O O O O O Si O Si Si O O O O Si Si O O Si Hf O O O Hf Hf O O O Hf O Hf O Hf Hf O O Hf Hf O O O O Hf O O O O Hf Hf O Hf Hf O O O O O O O O O Hf Hf Hf Hf O O O O O Hf O O Hf O O O O Hf O O O Hf Hf O O O Hf O O O O Ge Sr O Ge O O Sr O O O Sr Sr O O Sr Sr O", "tags": "100010111010110001101101111100110011101101010001000101011110010100001000112212121111212222222122211212122112112211121222122111111112122211221221111111111111111111", "positions_angstrom": [[1.56, 2.175, 12.782], [0.514, 7.755, 8.003], [7.578, 5.099, 6.041], [5.448, 2.96, 7.395], [9.824, 1.633, 11.509], [6.96, 9.418, 5.824], [0.935, 8.61, 13.886], [9.917, 4.887, 11.214], [2.677, 0.556, 9.499], [1.35, 4.02, 5.457], [3.452, 8.952, 13.017], [0.034, 3.964, 6.441], [1.451, 1.482, 10.053], [7.42, 1.274, 12.234], [3.249, 5.728, 5.687], [6.077, 6.374, 8.295], [7.47, 6.648, 5.467], [9.995, 6.005, 9.927], [0.832, 2.269, 11.35], [3.808, 7.034, 6.451], [8.356, 2.308, 11.297], [0.649, 3.845, 10.936], [5.039, 7.69, 5.622], [0.241, 8.705, 15.42], [1.833, 7.319, 11.847], [8.585, 3.901, 11.403], [7.648, 2.083, 9.857], [5.176, 4.835, 10.733], [6.71, 7.757, 7.728], [0.316, 5.029, 7.633], [7.9, 0.644, 9.175], [4.072, 9.336, 11.562], [4.504, 6.445, 7.825], [2.979, 3.756, 7.528], [0.137, 7.147, 15.938], [3.261, 0.044, 10.91], [9.905, 5.736, 12.55], [4.164, 3.02, 8.352], [2.296, 7.827, 13.388], [1.097, 3.513, 15.207], [4.05, 3.232, 5.204], [2.038, 6.317, 9.404], [5.555, 2.891, 5.789], [2.156, 2.647, 14.301], [9.461, 0.794, 8.635], [3.743, 1.508, 8.761], [9.966, 0.881, 7.106], [7.868, 9.994, 10.361], [0.534, 10.145, 6.793], [2.902, 4.169, 5.937], [2.411, 9.718, 8.532], [6.05, 5.965, 9.87], [6.595, 4.036, 5.277], [5.837, 4.178, 12.006], [0.008, 2.388, 6.829], [5.552, 9.96, 11.797], [7.747, 9.057, 12.812], [3.838, 5.656, 11.315], [3.934, 8.078, 10.538], [0.559, 6.25, 8.644], [9.084, 4.483, 5.876], [7.154, 10.177, 11.832], [1.488, 8.949, 7.447], [4.544, 3.778, 9.698], [8.576, 0.774, 6.296], [6.12, 1.372, 5.614], [6.996, 5.216, 7.576], [7.029, 0.372, 6.55], [2.895, 6.807, 10.688], [2.605, 8.134, 6.561], [6.599, 0.377, 8.174], [6.583, 7.89, 6.104], [7.522, 1.661, 16.419], [10.49, 9.14, 19.926], [6.516, 5.66, 23.788], [1.597, 0.412, 21.982], [5.3, 3.507, 17.723], [2.708, 9.159, 22.264], [0.327, 5.176, 19.68], [9.374, 3.91, 21.783], [8.884, 7.651, 18.145], [9.072, 4.025, 19.088], [7.816, 0.136, 18.015], [2.015, 3.924, 19.499], [4.074, 2.162, 23.752], [0.848, 1.733, 16.814], [0.122, 0.408, 23.369], [4.127, 0.412, 21.788], [9.323, 2.161, 23.743], [2.711, 2.161, 22.272], [7.958, 5.659, 22.26], [9.321, 5.664, 23.739], [6.518, 9.155, 23.788], [3.278, 4.078, 17.973], [1.265, 2.16, 23.796], [5.373, 0.406, 23.373], [4.125, 3.909, 21.788], [2.94, 5.665, 20.163], [7.39, 3.304, 17.804], [6.844, 3.907, 21.981], [1.405, 9.453, 18.55], [5.371, 7.407, 23.366], [6.616, 0.05, 15.218], [5.372, 3.908, 23.374], [7.96, 2.159, 22.265], [2.527, 2.134, 20.216], [1.425, 7.414, 18.646], [1.594, 3.91, 21.982], [8.367, 5.652, 20.01], [5.12, 2.324, 19.282], [9.372, 7.408, 21.776], [6.844, 0.408, 21.978], [0.592, 3.176, 18.206], [5.429, 7.675, 14.74], [7.295, 8.723, 14.878], [0.119, 3.909, 23.371], [6.757, 8.847, 18.698], [2.708, 5.661, 22.266], [1.264, 5.662, 23.79], [9.376, 0.413, 21.781], [9.245, 9.226, 15.194], [4.122, 7.407, 21.782], [6.517, 2.156, 23.792], [4.012, 0.775, 19.617], [8.61, 2.223, 20.022], [3.548, 3.385, 14.05], [9.111, 0.318, 19.589], [2.701, 0.558, 18.044], [5.326, 2.057, 16.455], [2.923, 9.21, 20.044], [2.742, 6.674, 14.348], [0.119, 7.409, 23.363], [7.95, 9.211, 20.224], [1.591, 7.41, 21.971], [4.074, 9.157, 23.738], [7.958, 9.158, 22.258], [3.686, 7.364, 19.485], [5.162, 9.975, 18.613], [6.842, 7.409, 21.971], [1.266, 9.156, 23.788], [10.057, 7.073, 19.779], [9.323, 9.16, 23.733], [4.072, 5.662, 23.743], [1.183, 9.516, 16.432], [9.415, 5.044, 17.183], [5.223, 7.067, 16.433], [9.252, 4.232, 14.728], [5.294, 5.333, 16.429], [9.055, 6.667, 16.702], [0.115, 0.557, 18.323], [8.081, 6.701, 15.256], [4.793, 5.416, 13.839], [2.284, 1.318, 15.255], [6.588, 8.164, 16.816], [3.755, 7.57, 17.282], [9.825, 7.984, 11.984], [5.554, 2.103, 13.712], [9.534, 1.814, 16.137], [7.389, 2.868, 14.844], [4.126, 10.335, 16.238], [1.991, 5.642, 16.506], [5.613, 7.277, 19.243]]}, "structure_after_r2SCAN": {"cell_angstrom": [10.5, 10.5, 29.0], "elements": "O O Si O O O O Si Si O O Si O O O Si O O Si Si Si O O Si O O O Si O O Si Si O O O O O Si Si O O O Si Si O O Si O O Si O O O O O O O O O Si O Si Si O O O O Si Si O O Si Hf O O O Hf Hf O O O Hf O Hf O Hf Hf O O Hf Hf O O O O Hf O O O O Hf Hf O Hf Hf O O O O O O O O O Hf Hf Hf Hf O O O O O Hf O O Hf O O O O Hf O O O Hf Hf O O O Hf O O O O Ge Sr O Ge O O Sr O O O Sr Sr O O Sr Sr O", "tags": "100010111010110001101101111100110011101101010001000101011110010100001000112212121111212222222122211212122112112211121222122111111112122211221221111111111111111111", "positions_angstrom": [[1.606, 2.339, 12.65], [0.514, 7.755, 8.003], [7.578, 5.099, 6.041], [5.448, 2.96, 7.395], [9.83, 1.727, 11.46], [6.96, 9.418, 5.824], [1.185, 8.855, 13.808], [9.911, 4.952, 11.14], [2.637, 0.578, 9.476], [1.35, 4.02, 5.457], [3.65, 8.958, 12.902], [0.034, 3.964, 6.441], [1.42, 1.544, 9.955], [7.421, 1.32, 12.149], [3.249, 5.728, 5.687], [6.077, 6.374, 8.295], [7.47, 6.648, 5.467], [9.953, 6.046, 9.86], [0.828, 2.366, 11.251], [3.808, 7.034, 6.451], [8.356, 2.384, 11.253], [0.626, 3.917, 10.782], [5.039, 7.69, 5.622], [0.353, 9.036, 15.252], [1.884, 7.402, 11.812], [8.578, 3.98, 11.319], [7.661, 2.14, 9.798], [5.183, 4.871, 10.709], [6.71, 7.757, 7.728], [0.316, 5.029, 7.633], [7.905, 0.683, 9.157], [4.102, 9.377, 11.414], [4.504, 6.445, 7.825], [2.979, 3.756, 7.528], [0.249, 7.489, 15.783], [3.133, 0.038, 10.9], [9.974, 5.761, 12.497], [4.164, 3.02, 8.352], [2.441, 7.926, 13.316], [1.228, 3.754, 15.049], [4.05, 3.232, 5.204], [2.039, 6.312, 9.385], [5.555, 2.891, 5.789], [2.256, 2.875, 14.124], [9.461, 0.794, 8.635], [3.743, 1.508, 8.761], [9.966, 0.881, 7.106], [7.914, 10.027, 10.303], [0.534, 10.145, 6.793], [2.902, 4.169, 5.937], [2.411, 9.718, 8.532], [6.073, 5.994, 9.859], [6.595, 4.036, 5.277], [5.897, 4.234, 11.95], [0.008, 2.388, 6.829], [5.538, 10.105, 11.492], [7.608, 9.094, 12.697], [3.866, 5.717, 11.271], [3.94, 8.116, 10.392], [0.559, 6.25, 8.644], [9.084, 4.483, 5.876], [7.125, 10.246, 11.713], [1.488, 8.949, 7.447], [4.544, 3.811, 9.674], [8.576, 0.774, 6.296], [6.12, 1.372, 5.614], [6.996, 5.216, 7.576], [7.029, 0.372, 6.55], [2.907, 6.853, 10.644], [2.605, 8.134, 6.561], [6.599, 0.377, 8.174], [6.583, 7.89, 6.104], [7.637, 1.953, 16.256], [10.545, 9.493, 19.745], [6.596, 6.035, 23.589], [1.677, 0.787, 21.783], [5.424, 3.789, 17.566], [2.788, 9.534, 22.064], [0.437, 5.541, 19.478], [9.454, 4.286, 21.584], [8.995, 7.997, 17.931], [9.206, 4.378, 18.924], [7.924, 0.437, 17.795], [2.135, 4.274, 19.33], [4.154, 2.537, 23.553], [0.983, 2.044, 16.658], [0.202, 0.784, 23.17], [4.207, 0.788, 21.589], [9.402, 2.537, 23.544], [2.791, 2.537, 22.073], [8.038, 6.034, 22.061], [9.401, 6.04, 23.54], [6.598, 9.53, 23.589], [3.412, 4.37, 17.812], [1.345, 2.535, 23.597], [5.453, 0.782, 23.174], [4.204, 4.284, 21.589], [3.036, 6.031, 19.952], [7.515, 3.6, 17.572], [6.923, 4.283, 21.782], [1.472, 9.825, 18.411], [5.451, 7.782, 23.167], [6.688, 0.299, 15.073], [5.452, 4.283, 23.174], [8.04, 2.534, 22.066], [2.632, 2.482, 20.016], [1.516, 7.797, 18.462], [1.674, 4.285, 21.783], [8.474, 6.02, 19.784], [5.271, 2.618, 19.13], [9.452, 7.784, 21.578], [6.924, 0.784, 21.779], [0.736, 3.546, 18.002], [5.521, 7.899, 14.61], [7.349, 8.976, 14.767], [0.199, 4.285, 23.172], [6.84, 9.172, 18.525], [2.788, 6.037, 22.067], [1.344, 6.038, 23.591], [9.456, 0.789, 21.582], [9.38, 9.475, 14.785], [4.202, 7.782, 21.583], [6.597, 2.531, 23.593], [4.097, 1.119, 19.445], [8.695, 2.59, 19.819], [3.629, 3.607, 13.807], [9.185, 0.681, 19.412], [2.782, 0.915, 17.85], [5.428, 2.354, 16.282], [3.003, 9.595, 19.86], [2.857, 6.766, 14.277], [0.199, 7.784, 23.164], [8.019, 9.572, 20.029], [1.671, 7.785, 21.772], [4.154, 9.533, 23.539], [8.038, 9.534, 22.059], [3.776, 7.734, 19.327], [5.242, 10.292, 18.432], [6.922, 7.784, 21.772], [1.346, 9.532, 23.589], [10.145, 7.432, 19.603], [9.403, 9.536, 23.534], [4.152, 6.038, 23.544], [1.159, 9.929, 16.295], [9.539, 5.358, 16.994], [5.308, 7.336, 16.312], [9.365, 4.412, 14.633], [5.458, 5.611, 16.319], [9.166, 6.974, 16.519], [0.221, 0.967, 18.217], [8.231, 6.993, 15.04], [4.971, 5.573, 13.804], [2.424, 1.566, 15.086], [6.699, 8.406, 16.672], [3.836, 7.87, 17.109], [9.811, 8.066, 12.337], [5.599, 2.255, 13.618], [9.65, 2.106, 15.977], [7.489, 3.07, 14.602], [4.218, 10.612, 16.114], [2.01, 5.905, 16.437], [5.695, 7.605, 19.056]]}, "run_times": ["melt and quench of 2 cells with the learned potential PET-MAD, 64 runs (162 atoms): 2,434 to 6,188 s each on 4 vCPUs (AMD EPYC, Intel Xeon).", "r²SCAN relaxation, 128 runs (162 atoms): 106 to 1,242 s each on 16 vCPUs (AMD EPYC, Intel Xeon).", "HSE06 single point, 4 runs (162 atoms): 413 to 866 s each on 16 vCPUs (AMD EPYC, Intel Xeon)."]}